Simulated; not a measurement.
{"formula": "SrMgCu2Si2", "space_group": "P-3m1", "property": "Bader charges", "method": {"name": "r²SCAN, with Bader's analysis of the density", "program": "our DFT code", "known_error": "In our tests on over 100 crystals, our DFT code's and VASP's mean charges of an element differed by 0.01 e in the median, and by about 0.3 e at most, in perchlorates, where our DFT code's match a calculation with all the electrons."}, "notes": ["A Bader charge is not an oxidation state: in a salt it's usually smaller, and in an alloy it also counts how the atoms share the space.", "Our own script averages the atoms' charges, and gives any maximum of the density on a bond between two like atoms of a non-metal or metalloid to those atoms.", "Electrons between the atoms, as in an electride, count as an atom's unless the density has a maximum there."], "values": {"mean_charges_e": {"Sr": 1.36, "Mg": 1.63, "Cu": -0.61, "Si": -0.88}, "mean_basin_volumes_Å3": {"Sr": 19.4, "Mg": 5.4, "Cu": 18.0, "Si": 24.3}}, "structure": {"cell": {"a": 4.161, "c": 7.303}, "sites": [["Sr", "1a", 0, 0, 0], ["Mg", "1b", 0, 0, 0.5], ["Cu", "2d", "1/3", "2/3", 0.3335], ["Si", "2d", "1/3", "2/3", 0.7022]], "relaxed_in": "r²SCAN", "starting_structure": "a calculated one from the Alexandria database"}, "ground_state": {"method": "r²SCAN", "program": "our DFT code", "energy_above_hull_meV_per_atom": 86, "magnetic_order": "none"}, "run_times": {"this_property": ["Our DFT code, r²SCAN single point with Bader charges (6 atoms, 972 k-points): 22 s on 4 vCPUs (Intel Xeon)."]}}